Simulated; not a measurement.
{"formula": "TiO2", "space_group": "P2_1/c", "property": "quasiparticle band gap", "method": {"name": "G₀W₀ from r²SCAN with the DFT code's correction for the incomplete basis, without phonons or spin–orbit coupling", "program": "The DFT code, with the basis correction from", "known_error": "In our tests on 28 compounds of Ti, V or Cr, G₀W₀ from r²SCAN with the basis correction and the self-energy's diagonal alone missed 9 measured band gaps by 0.3 eV on average (by 6% in the median) and by 0.9 at worst, and was too wide in 7 and too narrow in 2. It lay from 0.27 eV below to 2.61 eV above the 19 measured optical gaps, which excitons can lower, and differed from them by 32% in the median. Spin–orbit coupling was included in 24 of those tests."}, "notes": ["Excitons absorb light below this gap: by some tens of meV in a covalent semiconductor, by up to several tenths of an eV in an oxide, and by 1 to 4 eV where molecular ions or separate groups, such as NO₂⁻ or VO₄³⁻, hold them.", "Coordinates of k are in the reciprocal axes of the conventional cell."], "values": {"band_gap_eV": 3.65, "gap_type": "indirect, but nearly direct", "valence_top_at": "Γ", "conduction_bottom_at": "zone-boundary point k = (0.5, 0, 0)", "least_direct_gap_eV": 3.68, "least_direct_gap_at": "near k = (0.46, 0.01, 0.12)", "numerical_error_eV": 0.25, "quasiparticle_weight_at_valence_top": 0.74, "quasiparticle_weight_at_conduction_bottom": 0.74, "gap_between_the_same_states_in_r²SCAN_eV": 2.7, "gap_between_the_same_states_with_bare_exchange_eV": 14.7}, "measured": ["Measured on TiO2 (phase not stated): band gap 3.1 eV (298 K).", "Measured on TiO2 (anatase, I41/amd): band gap 3.25 eV.", "Measured on TiO2 (anatase, I41/amd): band gap 3.2 eV.", "Measured on TiO2 (anatase, I41/amd): smallest direct gap 3.98 eV (experiment quoted from earlier work).", "Measured on TiO2 (anatase, I41/amd): smallest direct gap 3.5 eV."], "structure": {"cell": {"a": 4.804, "b": 4.866, "c": 5.04, "beta": 99.87}, "sites": [["Ti", "4e", 0.223, 0.0545, 0.2855], ["O", "4e", 0.0537, 0.742, 0.5366], ["O", "4e", 0.4365, 0.1777, 0.6477]], "relaxed_in": "r²SCAN", "starting_structure": "a calculated one from the Materials Project"}, "ground_state": {"method": "r²SCAN", "program": "dft", "energy_above_hull_meV_per_atom": 41, "band_gap_eV": 2.7, "magnetic_order": "none"}, "notes_on_the_results": {"notes": ["Other k-points, in another valley or along a flat band, lie so near an edge in energy that whether the gap is direct is too close to tell. Taken at face value, the valence band is 0.01 eV lower at a point near k = (0.23, 0.02, 0.05) than at Γ, and the conduction band is 0.02 eV higher at a point near k = (0.43, 0, 0.2) than at the zone-boundary point k = (0.5, 0, 0).", "On 64 k-points, with the screening and the empty bands cut off at 100 eV, G₀W₀'s gap is an unconverged 3.64 eV between the final edge states. Extrapolating the mesh, from 32 and 64 points, changes that by 0.00 eV. The DFT code's own correction for the incomplete basis, taken from two further runs on that finer mesh, one without it and one with it and with the program's own choice of bands and screening cutoff, changes it by +0.01 eV. The numerical error is about ±0.25 eV, mostly from the basis. The basis's share of that error isn't measured for this crystal, but is taken as 40% of the correction, and at least 0.25 eV.", "The compact d levels of Ti converge very slowly with the basis in GW, so where they form a band edge, the gap rests on the DFT code's correction for that basis, and may be off by a few tenths of an eV. Its accuracy isn't established for Ti, where the error may be larger.", "As is usual, this G₀W₀ takes only the self-energy's diagonal, and linearises the quasiparticle equation. The weights Z are from the runs without the basis correction.", "The DFT code gives the quasiparticle levels and their correction for the basis, and our own scripts extrapolate them in k-points and interpolate them onto a denser mesh of k-points.", "The remaining notes are on the crystal's structure and ground state.", "The crystal lies 41 meV per atom above another structure of this formula, a measured one (COD 7206075) in space group I4_1/amd.", "Another structure of this formula, a measured one (COD 9001681) in space group P4_2/mnm, lies 27 meV per atom below the crystal."]}, "run_times": {"this_property": ["G₀W₀@r²SCAN quasiparticle energies with their ground state (12 atoms, 32 k-points, 312 bands, 100 eV screening cutoff): 39 s on 4 vCPUs (AMD EPYC).", "G₀W₀@r²SCAN quasiparticle energies with their ground state (12 atoms, 64 k-points, 312 bands, 100 eV screening cutoff): 35 s on 16 vCPUs (AMD EPYC).", "r²SCAN single point with band energies (12 atoms, 90 k-points, bands at 22 k-points): 7 s on 4 vCPUs (AMD EPYC).", "G₀W₀@r²SCAN quasiparticle energies without the basis correction, with their ground state (12 atoms, 64 k-points, 312 bands, 100 eV screening cutoff): 87 s on 4 vCPUs (Intel Xeon).", "G₀W₀@r²SCAN quasiparticle energies with the basis correction, with their ground state (12 atoms, 64 k-points, 252 bands, 100 eV screening cutoff): 1.8 min on 4 vCPUs (Intel Xeon).", "Together these used 25 vCPU-minutes."]}}